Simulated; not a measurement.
{"formula": "Sc2Rh2Zn", "space_group": "Immm", "property": "Bader charges", "method": {"name": "r²SCAN, with Bader's analysis of the density", "program": "our DFT code", "known_error": "In our tests on over 100 crystals, our DFT code's and VASP's mean charges of an element differed by 0.01 e in the median, and by about 0.3 e at most, in perchlorates, where our DFT code's match a calculation with all the electrons."}, "notes": ["A Bader charge is not an oxidation state: in a salt it's usually smaller, and in an alloy it also counts how the atoms share the space.", "Our own script averages the atoms' charges, and gives any maximum of the density on a bond between two like atoms of a non-metal or metalloid to those atoms.", "Electrons between the atoms, as in an electride, count as an atom's unless the density has a maximum there."], "structure": {"cell": {"a": 4.048, "b": 5.667, "c": 7.527}, "sites": [["Sc", "4i", 0, 0, 0.2965], ["Rh", "4g", 0, 0.2663, 0], ["Zn", "2b", 0, 0.5, 0.5]], "relaxed_in": "r²SCAN", "starting_structure": "a calculated one from the Alexandria database"}, "values": {"mean_charges_e": {"Sc": 1.58, "Rh": -1.54, "Zn": -0.08}, "mean_basin_volumes_Å3": {"Sc": 11.2, "Rh": 24.1, "Zn": 15.8}}, "ground_state": {"method": "r²SCAN", "program": "our DFT code", "energy_above_hull_meV_per_atom": 95, "magnetic_order": "none"}, "run_times": {"this_property": ["Our DFT code, r²SCAN single point with Bader charges (5 atoms, 1,152 k-points): 39 s on 4 vCPUs (Intel Xeon)."]}}